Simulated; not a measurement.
{"formula": "TiFe4Al", "space_group": "F-43m", "property": "magnetocrystalline anisotropy and orbital moments", "method": {"name": "r²SCAN with spin–orbit coupling, by second variation with a local stand-in for r²SCAN's exchange–correlation kernel in the spins' response", "program": "dft", "known_error": "We haven't tested its orbital moments against measurements."}, "notes": ["Orbital moments are means over a site's atoms, within atomic spheres, in second variation, and positive where parallel to the atom's spin.", "The finest k-mesh has 512 points, with 54 empty bands and a smearing of 0.1 eV.", "The remaining notes are on the crystal's structure and ground state.", "r²SCAN puts the magnetic metals Cr, Fe and Co too low in energy beside many of their compounds, so one that has been made can seem unstable, most of all where that element is among its competing phases.", "r²SCAN can give a metal moments that are too large, or that the real one lacks, and can choose the wrong order."], "values": {"anisotropy_constant_MJ_per_m3": null, "spin_magnetisation_T": 1.08, "orbital_moments_μB": {"spins along a": {"Ti": -0.02, "Fe": 0.036, "Al": 0.002}}}, "structure": {"cell": {"a": 6.74}, "sites": [["Ti", "4a", 0, 0, 0], ["Fe", "16e", 0.6242, 0.6242, 0.6242], ["Al", "4c", 0.25, 0.25, 0.25]], "relaxed_in": "r²SCAN", "starting_structure": "a calculated one from the Alexandria database"}, "ground_state": {"method": "r²SCAN", "program": "dft", "energy_above_hull_meV_per_atom": 27, "magnetic_order": "ferrimagnetic"}, "notes_on_the_results": {"notes": ["Spin–orbit coupling is added to the collinear state by second variation. In r²SCAN the spin moments within atomic spheres are Ti −1.13, Fe 2.29, Al −0.14 μB.", "The crystal and its order are cubic, so to second order in the coupling no direction is favoured. The fourth-order constant that is left isn't calculated. In a metal it is usually some hundredths of a MJ/m³, but can be much more where an atom has a large orbital moment."]}, "run_times": {"this_property": ["r²SCAN single point with force-theorem magnetic anisotropy (6 atoms, 8×8×8 k-mesh, spin-polarised): 39 s on 4 vCPUs (AMD EPYC)."]}}